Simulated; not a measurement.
{"formula": "Y2Ir3Pd2B4", "space_group": "Fmmm", "property": "electric field gradients and quadrupole couplings", "method": {"name": "r²SCAN", "program": "our DFT code", "known_error": "These runs use's own PAW data, which differ from the ground state's."}, "notes": ["The gradients are for atoms at rest. Vzz is the tensor's principal value of largest size. A coupling is the size of eQVzz/h, for the isotope's tabulated quadrupole moment Q (Stone, IAEA, INDC(NDS)-0833, 2021). A site's number counts its element's sites in the structure's order.", "Spin–orbit coupling is left out, which can move the gradients at and beside Ir. In our tests it moved some heavy elements' by next to nothing, and Bi's in Bi₂Se₃ by over half."], "caution": "Some of these results are doubtful; see the notes after them.", "structure": {"cell": {"a": 5.392, "b": 9.99, "c": 11.375}, "sites": [["Y", "8i", 0, 0, 0.3527], ["Ir", "4a", 0, 0, 0], ["Ir", "8f", 0.25, 0.25, 0.25], ["Pd", "8e", 0.25, 0.25, 0], ["B", "16m", 0, 0.1456, 0.1408]], "relaxed_in": "r²SCAN", "starting_structure": "a calculated one from the Open Quantum Materials Database"}, "values": {"sites": {"Y": {"Vzz_1e21_V_per_m2": 7.17, "asymmetry": 0.03}, "Ir1": {"Vzz_1e21_V_per_m2": -16.5, "asymmetry": 0.97, "Vzz_axis": "along c", "isotope": "191Ir", "quadrupole_coupling_size_MHz": 326, "highest_NQR_line_MHz": 186}, "Ir2": {"Vzz_1e21_V_per_m2": 20.9, "asymmetry": 0.01, "Vzz_axis": "along c", "isotope": "191Ir", "quadrupole_coupling_size_MHz": 412, "highest_NQR_line_MHz": 206}, "Pd": {"Vzz_1e21_V_per_m2": 3.82, "asymmetry": 0.53, "isotope": "105Pd", "quadrupole_coupling_size_MHz": 60.9, "highest_NQR_line_MHz": 17.4}, "B": {"Vzz_1e21_V_per_m2": 1.34, "asymmetry": 0.61, "isotope": "11B", "quadrupole_coupling_size_MHz": 1.31, "highest_NQR_line_MHz": 0.696}}}, "ground_state": {"method": "r²SCAN", "program": "our DFT code", "energy_above_hull_meV_per_atom": 81, "magnetic_order": "none"}, "notes_on_the_results": {"notes": ["By Löwdin's projections in our DFT code, Ir1's d orbitals hold 7.89 electrons, and dxy + dx²−y² − (dxz + dyz)/2 − dz² is +0.20, with z along the axis of Vzz; Ir2's d orbitals hold 7.80 electrons, and dxy + dx²−y² − (dxz + dyz)/2 − dz² is −0.02, with z along the axis of Vzz. These counts move charge from anions to cations, so they compare only between sites with like neighbours, and to about 0.03 electron. A positive imbalance makes Vzz more positive, but uneven p orbitals, which aren't counted, often outweigh it.", "The gradient at Pd is what is left of large parts that cancel. In our repeats of gradients over 0.3 × 10²¹ V/m² that passed our other checks, our DFT code's and VASP's sizes differed by over a quarter at 3 of 36 sites of Pd.", "The gradient at Ir1 and Ir2 is less sure than the known error says.", "At Y, Pd and B, a coarser mesh of k-points may change the gradient by up to a quarter, or by 0.04 × 10²¹ V/m² where it is small.", "Where the asymmetry is near 1, Vzz's sign and axis say little."]}, "run_times": {"this_property": ["Our DFT code, r²SCAN single point with electric field gradients (11 atoms, 1,372 k-points): 2.2 min on 4 vCPUs (Intel Xeon).", "Our DFT code, r²SCAN single point with electric field gradients on a coarser k-mesh as a check (11 atoms, 640 k-points): 25 s on 4 vCPUs (Intel Xeon).", "Our DFT code, r²SCAN single point (11 atoms, 640 k-points): 48 s on 4 vCPUs (Intel Xeon).", "Together these used 14 vCPU-minutes."]}}